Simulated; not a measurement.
{"formula": "CsKZn2Cl6", "space_group": "C2/c", "property": "spin–orbit splittings at the band edges", "method": {"name": "r²SCAN with spin–orbit coupling", "program": "dft", "known_error": "In our tests on 11 semiconductors with no atom heavier than tellurium, r²SCAN's split-off energies were typically 5% under the measured ones (in Carrier and Wei, arXiv:cond-mat/0403409), while its gaps are usually too narrow, and its spin splittings have had only one test against measurement (Sakano et al., arXiv:1205.3005)."}, "notes": ["The bands, and so the gap, were made self-consistent with spin–orbit coupling, with no atom moved.", "The crystal has an inversion, which with time reversal keeps every level twofold, so no band's spins are split.", "The remaining notes are on the crystal's structure and ground state.", "The gap of a halide in r²SCAN+rVV10 is typically 25 to 35% too narrow, by our tests."], "values": {"r²SCAN_gap_without_the_coupling_eV": 4.95, "r²SCAN_gap_with_the_coupling_eV": 4.94, "valence_top_at": "Γ", "conduction_bottom_at": "Γ", "valence_spin_splitting_meV": 0, "valence_spin_splitting_coefficient_α_eV_Å": 0, "conduction_spin_splitting_meV": 0, "conduction_spin_splitting_coefficient_α_eV_Å": 0}, "structure": {"cell": {"a": 13.655, "b": 13.157, "c": 6.968, "beta": 102.18}, "sites": [["Cs", "4e", 0, 0.1857, 0.25], ["K", "4e", 0, 0.6072, 0.25], ["Zn", "8f", 0.2187, 0.0883, 0.7649], ["Cl", "8f", 0.1161, 0.419, 0.175], ["Cl", "8f", 0.1603, 0.2441, 0.6958], ["Cl", "8f", 0.1443, 0.0218, 0.0097]], "relaxed_in": "r²SCAN+rVV10", "starting_structure": "a calculated one from the Alexandria database"}, "ground_state": {"method": "r²SCAN+rVV10", "program": "dft", "energy_above_hull_meV_per_atom": 33, "magnetic_order": "none"}, "notes_on_the_results": {"notes": ["Without the coupling, neither edge is a threefold level that lies clear of the other bands, so no split-off energy is given."]}, "run_times": {"this_property": ["r²SCAN single point (20 atoms, 24 k-points): 19 s on 4 vCPUs (Intel Xeon).", "r²SCAN single point (20 atoms, 75 k-points): 5 s on 16 vCPUs (AMD EPYC).", "r²SCAN single point with band energies (20 atoms, 24 k-points, bands at 58 k-points): 8 s on 16 vCPUs (AMD EPYC).", "r²SCAN single point with band energies (20 atoms, 24 k-points, bands at 5 k-points): 23 s on 4 vCPUs (Intel Xeon).", "r²SCAN+SOC single point with band energies (20 atoms, 24 k-points, with a search for the band edges over many further k-points): 39 s on 16 vCPUs (Intel Xeon).", "Together these used 17 vCPU-minutes."]}}